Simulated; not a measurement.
{"formula": "HfTiPdAu", "space_group": "P4mm", "property": "Mössbauer parameters", "of": {"nucleus": "197Au"}, "method": {"name": "r²SCAN", "program": "dft", "known_error": "Those of linear gold(I) were 11 to 38% too small, and those of square-planar gold(III) up to 1.9 mm/s off, most of all where the measured one is near zero."}, "notes": ["Spin–orbit coupling is left out, which can move the gradients at and beside Hf and Au. In our tests it moved some heavy elements' by next to nothing, and Bi's in Bi₂Se₃ by over half.", "The line was fitted to shifts from −1.47 to +2.45 mm/s, so one outside that range may be further off."], "structure": {"cell": {"a": 3.36, "c": 6.188}, "sites": [["Hf", "1a", 0, 0, 0], ["Ti", "1b", 0.5, 0.5, 0.2937], ["Pd", "1b", 0.5, 0.5, 0.7729], ["Au", "1a", 0, 0, 0.5089]], "relaxed_in": "r²SCAN", "starting_structure": "a calculated one from the Alexandria database"}, "values": {"sites": {"Au": {"isomer_shift_mm_per_s": null, "quadrupole_splitting_mm_per_s": -2.23, "Vzz_1e21_V_per_m2": -21.0, "asymmetry": 0, "Vzz_axis": "along c (towards a neighbouring Hf)"}}}, "ground_state": {"method": "r²SCAN", "program": "dft", "energy_above_hull_meV_per_atom": 72, "magnetic_order": "none"}, "notes_on_the_results": {"notes": ["The parameters are for atoms at rest. Velocities are for the γ ray of 77.3 keV. The splitting has the sign of eQVzz, for the ground level's tabulated quadrupole moment Q of +547 mb (Stone, IAEA, INDC(NDS)-0833, 2021).", "At Au the isomer shift comes out as +5.01 mm/s.", "By Löwdin's projections in the DFT code, Au's d orbitals hold 9.58 electrons, and dxy + dx²−y² − (dxz + dyz)/2 − dz² is +0.03, with z along the axis of Vzz. These counts move charge from anions to cations, so they compare only between sites with like neighbours, and to about 0.03 electron. A positive imbalance makes Vzz more positive, but uneven p orbitals, which aren't counted, often outweigh it.", "The isomer shift is against a source in Pt, from the density at the nucleus by a straight line that is fitted to the measured shifts of 12 sites. It misses those by nearly a fifth of their range, so the shift isn't given as a value."]}, "run_times": {"this_property": ["r²SCAN single point with electric field gradients (4 atoms, 14,400 k-points): 5.3 min on 4 vCPUs (Intel Xeon).", "r²SCAN single point with electric field gradients on a coarser k-mesh as a check (4 atoms, 5,776 k-points): 96 s on 4 vCPUs (Intel Xeon).", "r²SCAN single point (4 atoms, 3,072 k-points): 40 s on 4 vCPUs (AMD EPYC).", "Together these used 30 vCPU-minutes."]}}